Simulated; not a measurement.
{"series": "A dangling bond takes a halogen from a molecule (the etchant: HBr; the atom's end groups: none; the atom's bonds to the solid: 3)", "what_changes": "the surface and its site", "about": "These values are gathered from the members' own records, and the series may have further members that aren't given here. A pair of members is compared in the methods that have both. The methods disagree on it if two put it in opposite orders, each by more than any stated margin, and it's otherwise too close to tell if one is within that margin. Signs are counted likewise. A percentage is null where the mean size is within the margin. Agreement between methods doesn't show that they're right.", "quantities": [{"quantity": "the barrier from the lowest earlier minimum on the surface to the saddle, in eV", "methods_and_checks": [{"for": ["4H-SiC(0001), with one H on each top Si atom; site 1; (*C)₃Si", "Ge(111), with one H on each top Ge atom; site 1; (*Ge)₃Ge"], "about": "Plane-wave PAW DFT on slabs in VASP 6.6.1, with no zero-point terms. A learned potential proposed the structures, r²SCAN+rVV10 converged them, and any other method is a single point on those. For five abstractions of H from silanes and germane by H or Br atoms in the gas, whose measured activation energies are 0.03 to 0.22 eV, r²SCAN+rVV10 and HSE06-D3(BJ) gave no barrier, and CCSD(T) on r²SCAN+rVV10's paths was 67% too low, so all missed our mark. These checks, and any counts of repeated searches, are from calculations in our DFT code, another code. The quickest 26 of 28 steps that were searched afresh in both codes had the same sort of outcome, though in one a search found only a part of the path. Their r²SCAN+rVV10 barriers and other energies differed by a mean 0.018 eV (under 2%), and by at most 0.05 eV but for two reaction energies (0.13 and 0.28 eV), whose searches probably found different products. The other 2 weren't compared. RPBE has no dispersion term, so can put a state that dispersion binds, as it does a large adsorbed molecule, far too high. The methods' agreement is therefore also counted without it."}, {"for": ["Si(100)-(2×1), with one H on each dimer atom; site 1; (*Si)₂(*SiH)Si", "Si(110), with one H on each top Si atom; site 1; (*Si)(*SiH)₂Si", "Si(111), with one H on each top Si atom; site 1; (*Si)₃Si", "Si₀.₅Ge₀.₅(100)-(2×1), with one H on each dimer atom; site 1; (*Ge)₂(*SiH)Ge"], "about": "Plane-wave PAW DFT on slabs in VASP 6.6.1, with no zero-point terms. A learned potential proposed the structures, r²SCAN+rVV10 converged them, and any other method is a single point on those. For five abstractions of H from silanes and germane by H or Br atoms in the gas, whose measured activation energies are 0.03 to 0.22 eV, r²SCAN+rVV10 and HSE06-D3(BJ) gave no barrier, and CCSD(T) on r²SCAN+rVV10's paths was 67% too low, so all missed our mark. These checks, and any counts of repeated searches, are from calculations in our DFT code, another code. The quickest 26 of 28 steps that were searched afresh in both codes had the same sort of outcome, though in one a search found only a part of the path. Their r²SCAN+rVV10 barriers and other energies differed by a mean 0.018 eV (under 2%), and by at most 0.05 eV but for two reaction energies (0.13 and 0.28 eV), whose searches probably found different products. The other 2 weren't compared. RPBE has no dispersion term, so can put a state that dispersion binds, as it does a large adsorbed molecule, far too high. The methods' agreement is therefore also counted without it. A value “on a cluster” is a hybrid's on the slab, corrected to the named method on a cluster that is cut from it, and so isn't independent of that hybrid's."}], "members": [{"member": "4H-SiC(0001), with one H on each top Si atom; site 1; (*C)₃Si", "note": "No path was found."}, {"member": "Ge(111), with one H on each top Ge atom; site 1; (*Ge)₃Ge", "note": "The path rises with no saddle."}, {"member": "Si(100)-(2×1), with one H on each dimer atom; site 1; (*Si)₂(*SiH)Si", "note": "Its own record lists a doubt.", "r²SCAN+rVV10": 0.54, "CCSD(T) on a cluster": 0.61, "HSE06-D3(BJ)": 0.61, "rev-vdW-DF2": 0.6, "RPBE": 0.67, "ωB97M-V on a cluster": 0.61}, {"member": "Si(110), with one H on each top Si atom; site 1; (*Si)(*SiH)₂Si", "note": "The path rises with no saddle."}, {"member": "Si(111), with one H on each top Si atom; site 1; (*Si)₃Si", "note": "Its own record lists a doubt.", "r²SCAN+rVV10": 0.51, "CCSD(T) on a cluster": 0.58, "HSE06-D3(BJ)": 0.57, "rev-vdW-DF2": 0.56, "RPBE": 0.7, "ωB97M-V on a cluster": 0.58}, {"member": "Si₀.₅Ge₀.₅(100)-(2×1), with one H on each dimer atom; site 1; (*Ge)₂(*SiH)Ge", "note": "The path rises with no saddle."}], "agreement": {"margin": 0.03, "all methods but CCSD(T) on a cluster and RPBE and ωB97M-V on a cluster": {"on_each_member's_sign": {"agree": 2, "disagree": 0}, "on_each_pair's_order": {"agree": 0, "disagree": 0, "too_close_to_tell": 1}}, "all methods": {"on_each_member's_sign": {"agree": 2, "disagree": 0}, "on_each_pair's_order": {"agree": 0, "disagree": 0, "too_close_to_tell": 1}}, "HSE06-D3(BJ) against r²SCAN+rVV10": {"on_each_member's_sign": {"agree": 2, "disagree": 0}, "on_each_pair's_order": {"agree": 0, "disagree": 0, "too_close_to_tell": 1}, "mean_difference": 0.065, "mean_absolute_difference_as_percent_of_the_mean_size": 12.4, "mean_absolute_difference_in_changes_between_members_as_percent_of_their_mean_size": 33.3}, "rev-vdW-DF2 against r²SCAN+rVV10": {"on_each_member's_sign": {"agree": 2, "disagree": 0}, "on_each_pair's_order": {"agree": 0, "disagree": 0, "too_close_to_tell": 1}, "mean_difference": 0.055, "mean_absolute_difference_as_percent_of_the_mean_size": 10.5, "mean_absolute_difference_in_changes_between_members_as_percent_of_their_mean_size": 33.3}, "CCSD(T) on a cluster against r²SCAN+rVV10": {"on_each_member's_sign": {"agree": 2, "disagree": 0}, "on_each_pair's_order": {"agree": 0, "disagree": 0, "too_close_to_tell": 1}, "mean_difference": 0.07, "mean_absolute_difference_as_percent_of_the_mean_size": 13.3, "mean_absolute_difference_in_changes_between_members_as_percent_of_their_mean_size": 0.0}, "RPBE against r²SCAN+rVV10": {"on_each_member's_sign": {"agree": 2, "disagree": 0}, "on_each_pair's_order": {"agree": 0, "disagree": 0, "too_close_to_tell": 1}, "mean_difference": 0.16, "mean_absolute_difference_as_percent_of_the_mean_size": 30.5, "mean_absolute_difference_in_changes_between_members_as_percent_of_their_mean_size": 200.0}, "ωB97M-V on a cluster against r²SCAN+rVV10": {"on_each_member's_sign": {"agree": 2, "disagree": 0}, "on_each_pair's_order": {"agree": 0, "disagree": 0, "too_close_to_tell": 1}, "mean_difference": 0.07, "mean_absolute_difference_as_percent_of_the_mean_size": 13.3, "mean_absolute_difference_in_changes_between_members_as_percent_of_their_mean_size": 0.0}}}, {"quantity": "the largest rise on the whole way from the reactants to the products, any desorption included, in eV", "methods_and_checks": [{"for": ["4H-SiC(0001), with one H on each top Si atom; site 1; (*C)₃Si", "Ge(111), with one H on each top Ge atom; site 1; (*Ge)₃Ge"], "about": "Plane-wave PAW DFT on slabs in VASP 6.6.1, with no zero-point terms. A learned potential proposed the structures, r²SCAN+rVV10 converged them, and any other method is a single point on those. For five abstractions of H from silanes and germane by H or Br atoms in the gas, whose measured activation energies are 0.03 to 0.22 eV, r²SCAN+rVV10 and HSE06-D3(BJ) gave no barrier, and CCSD(T) on r²SCAN+rVV10's paths was 67% too low, so all missed our mark. These checks, and any counts of repeated searches, are from calculations in our DFT code, another code. The quickest 26 of 28 steps that were searched afresh in both codes had the same sort of outcome, though in one a search found only a part of the path. Their r²SCAN+rVV10 barriers and other energies differed by a mean 0.018 eV (under 2%), and by at most 0.05 eV but for two reaction energies (0.13 and 0.28 eV), whose searches probably found different products. The other 2 weren't compared. RPBE has no dispersion term, so can put a state that dispersion binds, as it does a large adsorbed molecule, far too high. The methods' agreement is therefore also counted without it."}, {"for": ["Si(100)-(2×1), with one H on each dimer atom; site 1; (*Si)₂(*SiH)Si", "Si(110), with one H on each top Si atom; site 1; (*Si)(*SiH)₂Si", "Si(111), with one H on each top Si atom; site 1; (*Si)₃Si", "Si₀.₅Ge₀.₅(100)-(2×1), with one H on each dimer atom; site 1; (*Ge)₂(*SiH)Ge"], "about": "Plane-wave PAW DFT on slabs in VASP 6.6.1, with no zero-point terms. A learned potential proposed the structures, r²SCAN+rVV10 converged them, and any other method is a single point on those. For five abstractions of H from silanes and germane by H or Br atoms in the gas, whose measured activation energies are 0.03 to 0.22 eV, r²SCAN+rVV10 and HSE06-D3(BJ) gave no barrier, and CCSD(T) on r²SCAN+rVV10's paths was 67% too low, so all missed our mark. These checks, and any counts of repeated searches, are from calculations in our DFT code, another code. The quickest 26 of 28 steps that were searched afresh in both codes had the same sort of outcome, though in one a search found only a part of the path. Their r²SCAN+rVV10 barriers and other energies differed by a mean 0.018 eV (under 2%), and by at most 0.05 eV but for two reaction energies (0.13 and 0.28 eV), whose searches probably found different products. The other 2 weren't compared. RPBE has no dispersion term, so can put a state that dispersion binds, as it does a large adsorbed molecule, far too high. The methods' agreement is therefore also counted without it. A value “on a cluster” is a hybrid's on the slab, corrected to the named method on a cluster that is cut from it, and so isn't independent of that hybrid's."}], "members": [{"member": "4H-SiC(0001), with one H on each top Si atom; site 1; (*C)₃Si", "note": "No path was found."}, {"member": "Ge(111), with one H on each top Ge atom; site 1; (*Ge)₃Ge", "note": "No saddle was found. Its own record lists a doubt.", "r²SCAN+rVV10": 0.82, "HSE06-D3(BJ)": 0.74, "rev-vdW-DF2": 0.95, "RPBE": 0.89}, {"member": "Si(100)-(2×1), with one H on each dimer atom; site 1; (*Si)₂(*SiH)Si", "note": "Its own record lists a doubt.", "r²SCAN+rVV10": 0.54, "CCSD(T) on a cluster": 0.61, "HSE06-D3(BJ)": 0.61, "rev-vdW-DF2": 0.67, "RPBE": 0.67, "ωB97M-V on a cluster": 0.61}, {"member": "Si(110), with one H on each top Si atom; site 1; (*Si)(*SiH)₂Si", "note": "No saddle was found. Its own record lists a doubt.", "r²SCAN+rVV10": 0.59, "CCSD(T) on a cluster": 0.36, "HSE06-D3(BJ)": 0.49, "rev-vdW-DF2": 0.72, "RPBE": 0.71, "ωB97M-V on a cluster": 0.31}, {"member": "Si(111), with one H on each top Si atom; site 1; (*Si)₃Si", "note": "Its own record lists a doubt.", "r²SCAN+rVV10": 0.51, "CCSD(T) on a cluster": 0.58, "HSE06-D3(BJ)": 0.57, "rev-vdW-DF2": 0.63, "RPBE": 0.7, "ωB97M-V on a cluster": 0.58}, {"member": "Si₀.₅Ge₀.₅(100)-(2×1), with one H on each dimer atom; site 1; (*Ge)₂(*SiH)Ge", "note": "No saddle was found. Its own record lists a doubt.", "r²SCAN+rVV10": 0.87, "CCSD(T) on a cluster": 0.75, "HSE06-D3(BJ)": 0.8, "rev-vdW-DF2": 1.01, "RPBE": 0.88, "ωB97M-V on a cluster": 0.75}], "agreement": {"margin": 0.03, "all methods but RPBE and CCSD(T) on a cluster and ωB97M-V on a cluster": {"on_each_member's_sign": {"agree": 5, "disagree": 0}, "on_each_pair's_order": {"agree": 7, "disagree": 2, "too_close_to_tell": 1}}, "all methods": {"on_each_member's_sign": {"agree": 5, "disagree": 0}, "on_each_pair's_order": {"agree": 6, "disagree": 2, "too_close_to_tell": 2}}, "HSE06-D3(BJ) against r²SCAN+rVV10": {"on_each_member's_sign": {"agree": 5, "disagree": 0}, "on_each_pair's_order": {"agree": 7, "disagree": 2, "too_close_to_tell": 1}, "mean_difference": -0.024, "mean_absolute_difference_as_percent_of_the_mean_size": 11.4, "mean_absolute_difference_in_changes_between_members_as_percent_of_their_mean_size": 48.0}, "rev-vdW-DF2 against r²SCAN+rVV10": {"on_each_member's_sign": {"agree": 5, "disagree": 0}, "on_each_pair's_order": {"agree": 9, "disagree": 0, "too_close_to_tell": 1}, "mean_difference": 0.13, "mean_absolute_difference_as_percent_of_the_mean_size": 19.5, "mean_absolute_difference_in_changes_between_members_as_percent_of_their_mean_size": 4.0}, "RPBE against r²SCAN+rVV10": {"on_each_member's_sign": {"agree": 5, "disagree": 0}, "on_each_pair's_order": {"agree": 7, "disagree": 0, "too_close_to_tell": 3}, "mean_difference": 0.104, "mean_absolute_difference_as_percent_of_the_mean_size": 15.6, "mean_absolute_difference_in_changes_between_members_as_percent_of_their_mean_size": 42.0}, "CCSD(T) on a cluster against r²SCAN+rVV10": {"on_each_member's_sign": {"agree": 4, "disagree": 0}, "on_each_pair's_order": {"agree": 3, "disagree": 2, "too_close_to_tell": 1}, "mean_difference": -0.0525, "mean_absolute_difference_as_percent_of_the_mean_size": 19.5, "mean_absolute_difference_in_changes_between_members_as_percent_of_their_mean_size": 96.5}, "ωB97M-V on a cluster against r²SCAN+rVV10": {"on_each_member's_sign": {"agree": 4, "disagree": 0}, "on_each_pair's_order": {"agree": 3, "disagree": 2, "too_close_to_tell": 1}, "mean_difference": -0.065, "mean_absolute_difference_as_percent_of_the_mean_size": 21.5, "mean_absolute_difference_in_changes_between_members_as_percent_of_their_mean_size": 109.7}}}, {"quantity": "the saddle's energy from the gas, in eV", "methods_and_checks": [{"for": ["4H-SiC(0001), with one H on each top Si atom; site 1; (*C)₃Si", "Ge(111), with one H on each top Ge atom; site 1; (*Ge)₃Ge"], "about": "Plane-wave PAW DFT on slabs in VASP 6.6.1, with no zero-point terms. A learned potential proposed the structures, r²SCAN+rVV10 converged them, and any other method is a single point on those. For five abstractions of H from silanes and germane by H or Br atoms in the gas, whose measured activation energies are 0.03 to 0.22 eV, r²SCAN+rVV10 and HSE06-D3(BJ) gave no barrier, and CCSD(T) on r²SCAN+rVV10's paths was 67% too low, so all missed our mark. These checks, and any counts of repeated searches, are from calculations in our DFT code, another code. The quickest 26 of 28 steps that were searched afresh in both codes had the same sort of outcome, though in one a search found only a part of the path. Their r²SCAN+rVV10 barriers and other energies differed by a mean 0.018 eV (under 2%), and by at most 0.05 eV but for two reaction energies (0.13 and 0.28 eV), whose searches probably found different products. The other 2 weren't compared. RPBE has no dispersion term, so can put a state that dispersion binds, as it does a large adsorbed molecule, far too high. The methods' agreement is therefore also counted without it."}, {"for": ["Si(100)-(2×1), with one H on each dimer atom; site 1; (*Si)₂(*SiH)Si", "Si(110), with one H on each top Si atom; site 1; (*Si)(*SiH)₂Si", "Si(111), with one H on each top Si atom; site 1; (*Si)₃Si", "Si₀.₅Ge₀.₅(100)-(2×1), with one H on each dimer atom; site 1; (*Ge)₂(*SiH)Ge"], "about": "Plane-wave PAW DFT on slabs in VASP 6.6.1, with no zero-point terms. A learned potential proposed the structures, r²SCAN+rVV10 converged them, and any other method is a single point on those. For five abstractions of H from silanes and germane by H or Br atoms in the gas, whose measured activation energies are 0.03 to 0.22 eV, r²SCAN+rVV10 and HSE06-D3(BJ) gave no barrier, and CCSD(T) on r²SCAN+rVV10's paths was 67% too low, so all missed our mark. These checks, and any counts of repeated searches, are from calculations in our DFT code, another code. The quickest 26 of 28 steps that were searched afresh in both codes had the same sort of outcome, though in one a search found only a part of the path. Their r²SCAN+rVV10 barriers and other energies differed by a mean 0.018 eV (under 2%), and by at most 0.05 eV but for two reaction energies (0.13 and 0.28 eV), whose searches probably found different products. The other 2 weren't compared. RPBE has no dispersion term, so can put a state that dispersion binds, as it does a large adsorbed molecule, far too high. The methods' agreement is therefore also counted without it. A value “on a cluster” is a hybrid's on the slab, corrected to the named method on a cluster that is cut from it, and so isn't independent of that hybrid's."}], "members": [{"member": "4H-SiC(0001), with one H on each top Si atom; site 1; (*C)₃Si", "note": "No path was found."}, {"member": "Ge(111), with one H on each top Ge atom; site 1; (*Ge)₃Ge", "note": "The path rises with no saddle."}, {"member": "Si(100)-(2×1), with one H on each dimer atom; site 1; (*Si)₂(*SiH)Si", "note": "Its own record lists a doubt.", "r²SCAN+rVV10": 0.24, "CCSD(T) on a cluster": 0.5, "HSE06-D3(BJ)": 0.3, "rev-vdW-DF2": 0.24, "RPBE": 0.6, "ωB97M-V on a cluster": 0.47}, {"member": "Si(110), with one H on each top Si atom; site 1; (*Si)(*SiH)₂Si", "note": "The path rises with no saddle."}, {"member": "Si(111), with one H on each top Si atom; site 1; (*Si)₃Si", "note": "Its own record lists a doubt.", "r²SCAN+rVV10": 0.21, "CCSD(T) on a cluster": 0.46, "HSE06-D3(BJ)": 0.27, "rev-vdW-DF2": 0.2, "RPBE": 0.62, "ωB97M-V on a cluster": 0.44}, {"member": "Si₀.₅Ge₀.₅(100)-(2×1), with one H on each dimer atom; site 1; (*Ge)₂(*SiH)Ge", "note": "The path rises with no saddle."}], "agreement": {"margin": 0.03, "all methods but CCSD(T) on a cluster and RPBE and ωB97M-V on a cluster": {"on_each_member's_sign": {"agree": 2, "disagree": 0}, "on_each_pair's_order": {"agree": 0, "disagree": 0, "too_close_to_tell": 1}}, "all methods": {"on_each_member's_sign": {"agree": 2, "disagree": 0}, "on_each_pair's_order": {"agree": 0, "disagree": 0, "too_close_to_tell": 1}}, "HSE06-D3(BJ) against r²SCAN+rVV10": {"on_each_member's_sign": {"agree": 2, "disagree": 0}, "on_each_pair's_order": {"agree": 0, "disagree": 0, "too_close_to_tell": 1}, "mean_difference": 0.06, "mean_absolute_difference_as_percent_of_the_mean_size": 26.7, "mean_absolute_difference_in_changes_between_members_as_percent_of_their_mean_size": null}, "rev-vdW-DF2 against r²SCAN+rVV10": {"on_each_member's_sign": {"agree": 2, "disagree": 0}, "on_each_pair's_order": {"agree": 0, "disagree": 0, "too_close_to_tell": 1}, "mean_difference": -0.005, "mean_absolute_difference_as_percent_of_the_mean_size": 2.2, "mean_absolute_difference_in_changes_between_members_as_percent_of_their_mean_size": null}, "CCSD(T) on a cluster against r²SCAN+rVV10": {"on_each_member's_sign": {"agree": 2, "disagree": 0}, "on_each_pair's_order": {"agree": 0, "disagree": 0, "too_close_to_tell": 1}, "mean_difference": 0.255, "mean_absolute_difference_as_percent_of_the_mean_size": 113.3, "mean_absolute_difference_in_changes_between_members_as_percent_of_their_mean_size": null}, "RPBE against r²SCAN+rVV10": {"on_each_member's_sign": {"agree": 2, "disagree": 0}, "on_each_pair's_order": {"agree": 0, "disagree": 0, "too_close_to_tell": 1}, "mean_difference": 0.385, "mean_absolute_difference_as_percent_of_the_mean_size": 171.1, "mean_absolute_difference_in_changes_between_members_as_percent_of_their_mean_size": null}, "ωB97M-V on a cluster against r²SCAN+rVV10": {"on_each_member's_sign": {"agree": 2, "disagree": 0}, "on_each_pair's_order": {"agree": 0, "disagree": 0, "too_close_to_tell": 1}, "mean_difference": 0.23, "mean_absolute_difference_as_percent_of_the_mean_size": 102.2, "mean_absolute_difference_in_changes_between_members_as_percent_of_their_mean_size": null}}}, {"quantity": "the adsorption energy, in eV", "methods_and_checks": [{"for": ["4H-SiC(0001), with one H on each top Si atom; site 1; (*C)₃Si", "Ge(111), with one H on each top Ge atom; site 1; (*Ge)₃Ge"], "about": "Plane-wave PAW DFT on slabs in VASP 6.6.1, with no zero-point terms. A learned potential proposed the structures, r²SCAN+rVV10 converged them, and any other method is a single point on those. For five abstractions of H from silanes and germane by H or Br atoms in the gas, whose measured activation energies are 0.03 to 0.22 eV, r²SCAN+rVV10 and HSE06-D3(BJ) gave no barrier, and CCSD(T) on r²SCAN+rVV10's paths was 67% too low, so all missed our mark. These checks, and any counts of repeated searches, are from calculations in our DFT code, another code. The quickest 26 of 28 steps that were searched afresh in both codes had the same sort of outcome, though in one a search found only a part of the path. Their r²SCAN+rVV10 barriers and other energies differed by a mean 0.018 eV (under 2%), and by at most 0.05 eV but for two reaction energies (0.13 and 0.28 eV), whose searches probably found different products. The other 2 weren't compared. RPBE has no dispersion term, so can put a state that dispersion binds, as it does a large adsorbed molecule, far too high. The methods' agreement is therefore also counted without it."}, {"for": ["Si(100)-(2×1), with one H on each dimer atom; site 1; (*Si)₂(*SiH)Si", "Si(110), with one H on each top Si atom; site 1; (*Si)(*SiH)₂Si", "Si(111), with one H on each top Si atom; site 1; (*Si)₃Si", "Si₀.₅Ge₀.₅(100)-(2×1), with one H on each dimer atom; site 1; (*Ge)₂(*SiH)Ge"], "about": "Plane-wave PAW DFT on slabs in VASP 6.6.1, with no zero-point terms. A learned potential proposed the structures, r²SCAN+rVV10 converged them, and any other method is a single point on those. For five abstractions of H from silanes and germane by H or Br atoms in the gas, whose measured activation energies are 0.03 to 0.22 eV, r²SCAN+rVV10 and HSE06-D3(BJ) gave no barrier, and CCSD(T) on r²SCAN+rVV10's paths was 67% too low, so all missed our mark. These checks, and any counts of repeated searches, are from calculations in our DFT code, another code. The quickest 26 of 28 steps that were searched afresh in both codes had the same sort of outcome, though in one a search found only a part of the path. Their r²SCAN+rVV10 barriers and other energies differed by a mean 0.018 eV (under 2%), and by at most 0.05 eV but for two reaction energies (0.13 and 0.28 eV), whose searches probably found different products. The other 2 weren't compared. RPBE has no dispersion term, so can put a state that dispersion binds, as it does a large adsorbed molecule, far too high. The methods' agreement is therefore also counted without it. A value “on a cluster” is a hybrid's on the slab, corrected to the named method on a cluster that is cut from it, and so isn't independent of that hybrid's."}], "members": [{"member": "4H-SiC(0001), with one H on each top Si atom; site 1; (*C)₃Si", "note": "Its own record lists a doubt.", "r²SCAN+rVV10": -0.19, "HSE06-D3(BJ)": -0.27, "rev-vdW-DF2": -0.21, "RPBE": 0.06}, {"member": "Ge(111), with one H on each top Ge atom; site 1; (*Ge)₃Ge", "note": "Its own record lists a doubt.", "r²SCAN+rVV10": -0.27, "HSE06-D3(BJ)": -0.31, "rev-vdW-DF2": -0.28, "RPBE": 0.0}, {"member": "Si(100)-(2×1), with one H on each dimer atom; site 1; (*Si)₂(*SiH)Si", "note": "Its own record lists a doubt.", "r²SCAN+rVV10": -0.3, "CCSD(T) on a cluster": -0.12, "HSE06-D3(BJ)": -0.31, "rev-vdW-DF2": -0.36, "RPBE": -0.07, "ωB97M-V on a cluster": -0.15}, {"member": "Si(110), with one H on each top Si atom; site 1; (*Si)(*SiH)₂Si", "note": "Its own record lists a doubt.", "r²SCAN+rVV10": -0.3, "CCSD(T) on a cluster": -0.13, "HSE06-D3(BJ)": -0.32, "rev-vdW-DF2": -0.36, "RPBE": -0.03, "ωB97M-V on a cluster": -0.15}, {"member": "Si(111), with one H on each top Si atom; site 1; (*Si)₃Si", "note": "Its own record lists a doubt.", "r²SCAN+rVV10": -0.3, "CCSD(T) on a cluster": -0.11, "HSE06-D3(BJ)": -0.31, "rev-vdW-DF2": -0.36, "RPBE": -0.08, "ωB97M-V on a cluster": -0.14}, {"member": "Si₀.₅Ge₀.₅(100)-(2×1), with one H on each dimer atom; site 1; (*Ge)₂(*SiH)Ge", "note": "Its own record lists a doubt.", "r²SCAN+rVV10": -0.28, "CCSD(T) on a cluster": -0.17, "HSE06-D3(BJ)": -0.32, "rev-vdW-DF2": -0.3, "RPBE": -0.01, "ωB97M-V on a cluster": -0.17}], "agreement": {"margin": 0.03, "all methods but RPBE and CCSD(T) on a cluster and ωB97M-V on a cluster": {"on_each_member's_sign": {"agree": 6, "disagree": 0}, "on_each_pair's_order": {"agree": 5, "disagree": 0, "too_close_to_tell": 10}}, "all methods": {"on_each_member's_sign": {"agree": 2, "disagree": 1, "too_close_to_tell": 3}, "on_each_pair's_order": {"agree": 5, "disagree": 3, "too_close_to_tell": 7}}, "HSE06-D3(BJ) against r²SCAN+rVV10": {"on_each_member's_sign": {"agree": 6, "disagree": 0}, "on_each_pair's_order": {"agree": 5, "disagree": 0, "too_close_to_tell": 10}, "mean_difference": -0.0333, "mean_absolute_difference_as_percent_of_the_mean_size": 12.2, "mean_absolute_difference_in_changes_between_members_as_percent_of_their_mean_size": 69.7}, "rev-vdW-DF2 against r²SCAN+rVV10": {"on_each_member's_sign": {"agree": 6, "disagree": 0}, "on_each_pair's_order": {"agree": 5, "disagree": 0, "too_close_to_tell": 10}, "mean_difference": -0.0383, "mean_absolute_difference_as_percent_of_the_mean_size": 14.0, "mean_absolute_difference_in_changes_between_members_as_percent_of_their_mean_size": 62.1}, "RPBE against r²SCAN+rVV10": {"on_each_member's_sign": {"agree": 2, "disagree": 1, "too_close_to_tell": 3}, "on_each_pair's_order": {"agree": 5, "disagree": 0, "too_close_to_tell": 10}, "mean_difference": 0.252, "mean_absolute_difference_as_percent_of_the_mean_size": 92.1, "mean_absolute_difference_in_changes_between_members_as_percent_of_their_mean_size": 59.1}, "CCSD(T) on a cluster against r²SCAN+rVV10": {"on_each_member's_sign": {"agree": 4, "disagree": 0}, "on_each_pair's_order": {"agree": 0, "disagree": 0, "too_close_to_tell": 6}, "mean_difference": 0.163, "mean_absolute_difference_as_percent_of_the_mean_size": 55.1, "mean_absolute_difference_in_changes_between_members_as_percent_of_their_mean_size": null}, "ωB97M-V on a cluster against r²SCAN+rVV10": {"on_each_member's_sign": {"agree": 4, "disagree": 0}, "on_each_pair's_order": {"agree": 0, "disagree": 0, "too_close_to_tell": 6}, "mean_difference": 0.142, "mean_absolute_difference_as_percent_of_the_mean_size": 48.3, "mean_absolute_difference_in_changes_between_members_as_percent_of_their_mean_size": null}}}, {"quantity": "the reaction energy, in eV", "methods_and_checks": [{"for": ["4H-SiC(0001), with one H on each top Si atom; site 1; (*C)₃Si", "Ge(111), with one H on each top Ge atom; site 1; (*Ge)₃Ge"], "about": "Plane-wave PAW DFT on slabs in VASP 6.6.1, with no zero-point terms. A learned potential proposed the structures, r²SCAN+rVV10 converged them, and any other method is a single point on those. For five abstractions of H from silanes and germane by H or Br atoms in the gas, whose measured activation energies are 0.03 to 0.22 eV, r²SCAN+rVV10 and HSE06-D3(BJ) gave no barrier, and CCSD(T) on r²SCAN+rVV10's paths was 67% too low, so all missed our mark. These checks, and any counts of repeated searches, are from calculations in our DFT code, another code. The quickest 26 of 28 steps that were searched afresh in both codes had the same sort of outcome, though in one a search found only a part of the path. Their r²SCAN+rVV10 barriers and other energies differed by a mean 0.018 eV (under 2%), and by at most 0.05 eV but for two reaction energies (0.13 and 0.28 eV), whose searches probably found different products. The other 2 weren't compared. RPBE has no dispersion term, so can put a state that dispersion binds, as it does a large adsorbed molecule, far too high. The methods' agreement is therefore also counted without it."}, {"for": ["Si(100)-(2×1), with one H on each dimer atom; site 1; (*Si)₂(*SiH)Si", "Si(110), with one H on each top Si atom; site 1; (*Si)(*SiH)₂Si", "Si(111), with one H on each top Si atom; site 1; (*Si)₃Si", "Si₀.₅Ge₀.₅(100)-(2×1), with one H on each dimer atom; site 1; (*Ge)₂(*SiH)Ge"], "about": "Plane-wave PAW DFT on slabs in VASP 6.6.1, with no zero-point terms. A learned potential proposed the structures, r²SCAN+rVV10 converged them, and any other method is a single point on those. For five abstractions of H from silanes and germane by H or Br atoms in the gas, whose measured activation energies are 0.03 to 0.22 eV, r²SCAN+rVV10 and HSE06-D3(BJ) gave no barrier, and CCSD(T) on r²SCAN+rVV10's paths was 67% too low, so all missed our mark. These checks, and any counts of repeated searches, are from calculations in our DFT code, another code. The quickest 26 of 28 steps that were searched afresh in both codes had the same sort of outcome, though in one a search found only a part of the path. Their r²SCAN+rVV10 barriers and other energies differed by a mean 0.018 eV (under 2%), and by at most 0.05 eV but for two reaction energies (0.13 and 0.28 eV), whose searches probably found different products. The other 2 weren't compared. RPBE has no dispersion term, so can put a state that dispersion binds, as it does a large adsorbed molecule, far too high. The methods' agreement is therefore also counted without it. A value “on a cluster” is a hybrid's on the slab, corrected to the named method on a cluster that is cut from it, and so isn't independent of that hybrid's."}], "members": [{"member": "4H-SiC(0001), with one H on each top Si atom; site 1; (*C)₃Si", "note": "Its own record lists a doubt.", "r²SCAN+rVV10": -0.24, "HSE06-D3(BJ)": -0.46, "rev-vdW-DF2": -0.13, "RPBE": 0.27}, {"member": "Ge(111), with one H on each top Ge atom; site 1; (*Ge)₃Ge", "note": "Its own record lists a doubt.", "r²SCAN+rVV10": 0.54, "HSE06-D3(BJ)": 0.43, "rev-vdW-DF2": 0.67, "RPBE": 0.89}, {"member": "Si(100)-(2×1), with one H on each dimer atom; site 1; (*Si)₂(*SiH)Si", "note": "Its own record lists a doubt.", "r²SCAN+rVV10": 0.24, "CCSD(T) on a cluster": 0.21, "HSE06-D3(BJ)": 0.14, "rev-vdW-DF2": 0.32, "RPBE": 0.51, "ωB97M-V on a cluster": 0.14}, {"member": "Si(110), with one H on each top Si atom; site 1; (*Si)(*SiH)₂Si", "note": "Its own record lists a doubt.", "r²SCAN+rVV10": 0.28, "CCSD(T) on a cluster": 0.23, "HSE06-D3(BJ)": 0.17, "rev-vdW-DF2": 0.36, "RPBE": 0.67, "ωB97M-V on a cluster": 0.16}, {"member": "Si(111), with one H on each top Si atom; site 1; (*Si)₃Si", "note": "Its own record lists a doubt.", "r²SCAN+rVV10": 0.2, "CCSD(T) on a cluster": 0.17, "HSE06-D3(BJ)": 0.11, "rev-vdW-DF2": 0.27, "RPBE": 0.53, "ωB97M-V on a cluster": 0.1}, {"member": "Si₀.₅Ge₀.₅(100)-(2×1), with one H on each dimer atom; site 1; (*Ge)₂(*SiH)Ge", "note": "Its own record lists a doubt.", "r²SCAN+rVV10": 0.59, "CCSD(T) on a cluster": 0.59, "HSE06-D3(BJ)": 0.49, "rev-vdW-DF2": 0.71, "RPBE": 0.88, "ωB97M-V on a cluster": 0.58}], "agreement": {"margin": 0.03, "all methods but RPBE and CCSD(T) on a cluster and ωB97M-V on a cluster": {"on_each_member's_sign": {"agree": 6, "disagree": 0}, "on_each_pair's_order": {"agree": 13, "disagree": 0, "too_close_to_tell": 2}}, "all methods": {"on_each_member's_sign": {"agree": 5, "disagree": 1}, "on_each_pair's_order": {"agree": 12, "disagree": 0, "too_close_to_tell": 3}}, "HSE06-D3(BJ) against r²SCAN+rVV10": {"on_each_member's_sign": {"agree": 6, "disagree": 0}, "on_each_pair's_order": {"agree": 13, "disagree": 0, "too_close_to_tell": 2}, "mean_difference": -0.122, "mean_absolute_difference_as_percent_of_the_mean_size": 34.9, "mean_absolute_difference_in_changes_between_members_as_percent_of_their_mean_size": 13.2}, "rev-vdW-DF2 against r²SCAN+rVV10": {"on_each_member's_sign": {"agree": 6, "disagree": 0}, "on_each_pair's_order": {"agree": 15, "disagree": 0}, "mean_difference": 0.0983, "mean_absolute_difference_as_percent_of_the_mean_size": 28.2, "mean_absolute_difference_in_changes_between_members_as_percent_of_their_mean_size": 8.6}, "RPBE against r²SCAN+rVV10": {"on_each_member's_sign": {"agree": 5, "disagree": 1}, "on_each_pair's_order": {"agree": 13, "disagree": 0, "too_close_to_tell": 2}, "mean_difference": 0.357, "mean_absolute_difference_as_percent_of_the_mean_size": 102.4, "mean_absolute_difference_in_changes_between_members_as_percent_of_their_mean_size": 29.2}, "CCSD(T) on a cluster against r²SCAN+rVV10": {"on_each_member's_sign": {"agree": 4, "disagree": 0}, "on_each_pair's_order": {"agree": 5, "disagree": 0, "too_close_to_tell": 1}, "mean_difference": -0.0275, "mean_absolute_difference_as_percent_of_the_mean_size": 8.4, "mean_absolute_difference_in_changes_between_members_as_percent_of_their_mean_size": 12.4}, "ωB97M-V on a cluster against r²SCAN+rVV10": {"on_each_member's_sign": {"agree": 4, "disagree": 0}, "on_each_pair's_order": {"agree": 5, "disagree": 0, "too_close_to_tell": 1}, "mean_difference": -0.0825, "mean_absolute_difference_as_percent_of_the_mean_size": 25.2, "mean_absolute_difference_in_changes_between_members_as_percent_of_their_mean_size": 27.3}}}]}